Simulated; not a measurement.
{"formula": "Ga2TeSe4", "space_group": "I4/m", "property": "point defect", "of": {"defect": "Se vacancy"}, "method": {"name": "HSE06 supercell at one k-point, with the atoms held where r²SCAN+rVV10 left them after a search in PBEsol, and corrected for its size", "program": "VASP 6.6.1, with our DFT code for the band gap and the permittivities, and pydefect 0.10.1 for the correction", "known_error": "Seven anion vacancies' levels were 0.5 eV from measured ones on average."}, "notes": ["Charges from +2 to −2 were calculated, in a supercell of 56 atoms whose images lie 12.4 Å apart. There, at one mean-value k-point, away from Γ, VASP relaxed 15 defect structures with PBEsol, and then, with r²SCAN+rVV10, the best at each charge that the defect held. A relaxation stops, often at its first step in the second functional, once it is predicted to gain under 4 meV more in the first or 8 meV in the second, and that gain is counted. One that runs out of steps may have up to 50 meV left. The size correction (after Kumagai and Oba) uses a static permittivity of 10 to 23 by axis.", "VASP then ran HSE06 on four of the defect's structures and on the perfect cell, with the atoms held. Those are the states that were stable in r²SCAN or might become so, and the hybrid hasn't tested any other charge. The valence-band top is the perfect cell's highest level, moved by r²SCAN's step from its k-point to the true top, and the gap of 2.2 eV is HSE06's by our DFT code. These values leave out spin–orbit coupling, which hardly changes the ground state's gap.", "Only the nearest neighbours are listed, so longer bonds may be left out.", "The remaining notes are on the crystal's structure and ground state.", "The gap in r²SCAN+rVV10 is typically 20 to 30% too narrow, by our tests."], "structure": {"cell": {"a": 7.509, "c": 6.402}, "sites": [["Ga", "4d", 0, 0.5, 0.25], ["Te", "2a", 0, 0, 0], ["Se", "8h", 0.1769, 0.3329, 0]], "relaxed_in": "r²SCAN+rVV10", "starting_structure": "a calculated one, made by putting other elements into a structure from the Materials Project or the Crystallography Open Database and relaxing it with the learned potential PET-OMat"}, "values": {"host_band_gap_eV": 2.2, "stable_charges": [2, 0, -1], "transition_levels": [{"charges": "+2/0", "above_valence_band_eV": 0.55, "below_conduction_band_eV": 1.65}, {"charges": "0/-1", "above_valence_band_eV": 0.83, "below_conduction_band_eV": 1.37}]}, "ground_state": {"method": "r²SCAN+rVV10", "program": "our DFT code", "energy_above_hull_meV_per_atom": 0, "magnetic_order": "none"}, "notes_on_the_results": {"notes": ["As the Fermi level rises through the gap, the defect's charge goes from +2 to 0, then −1. (+2/0) lies 0.55 eV above the valence-band top and 1.65 eV below the conduction-band bottom. It takes more than one electron at once (negative U), and there the charge +1 lies 0.69 eV higher. (0/−1) lies 0.83 eV above the valence-band top and 1.37 eV below the conduction-band bottom.", "Counting from the valence-band top, the study from r²SCAN+rVV10's energies, in the same gap, has (+2/0) at 0.40 eV; (0/−1) at 0.57 eV.", "At a charge of 0, one Te atom nearby moves 1.3 Å towards the site, and then has 2 Se at 2.72 to 3.28 Å and 2 Ga at 2.78 Å. At a charge of −1, with one unpaired electron and 54% of the atoms' spin on one Te, one Te atom nearby moves 2.8 Å, into the empty site, and then has 2 Ga at 2.59 Å. At a charge of +2, one Ga atom nearby moves 1.1 Å away from the site, and then has 4 Se at 2.36 to 2.76 Å, while one other Ga atom moves 1.0 Å away from the site."]}, "run_times": {"this_property": ["Our DFT code, r²SCAN single point, 2 runs (7 atoms): 6 s (45 k-points) and 11 s (6×6×6 k-mesh) on 4 vCPUs (AMD EPYC).", "Our DFT code, r²SCAN single point with band energies, 3 runs (7 atoms, 45 k-points): from 6 s to 9 s (both of those: bands at 45 k-points) on 4 vCPUs (AMD EPYC), summing to 24 s.", "Our DFT code, HSE06 single point with band energies (7 atoms, 45 k-points, bands at 8 k-points): 3.1 min on 16 vCPUs (Intel Xeon).", "Our DFT code, r²SCAN single point with band energies (7 atoms, 108 k-points, bands at 4 k-points): 7 s on 4 vCPUs (Intel Xeon).", "Our DFT code, r²SCAN DFPT Γ-point phonons, permittivity and Born charges with their ground state (7 atoms, 96 k-points, further k-points of its own for the field's response): 39 s on 16 vCPUs (Intel Xeon).", "pydefect, finite-size charge corrections, 19 runs: 2 to 3 s each on 4 vCPUs (AMD EPYC), summing to 44 s.", "Its runs, timed or not, include those on the perfect crystal, and the semilocal search for the defect's structures."]}}